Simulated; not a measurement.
{"formula": "CaSeF6", "space_group": "R-3", "property": "spin–orbit splittings at the band edges", "method": {"name": "r²SCAN with spin–orbit coupling", "program": "dft", "known_error": "In our tests on 11 semiconductors with no atom heavier than tellurium, r²SCAN's split-off energies were typically 5% under the measured ones (in Carrier and Wei, arXiv:cond-mat/0403409), while its gaps are usually too narrow, and its spin splittings have had only one test against measurement (Sakano et al., arXiv:1205.3005)."}, "notes": ["The bands, and so the gap, were made self-consistent with spin–orbit coupling, with no atom moved.", "The crystal has an inversion, which with time reversal keeps every level twofold, so no band's spins are split.", "Coordinates of k are in the reciprocal axes of the conventional cell.", "The remaining notes are on the crystal's structure and ground state.", "The gap of a halide in r²SCAN is typically 25 to 35% too narrow, by our tests."], "structure": {"cell": {"a": 5.38, "c": 14.779}, "sites": [["Ca", "3a", 0, 0, 0], ["Se", "3b", 0, 0, 0.5], ["F", "18f", 0.03, 0.385, 0.2432]], "relaxed_in": "r²SCAN", "starting_structure": "a calculated one, made by putting other elements into a structure from the Materials Project or the Crystallography Open Database and relaxing it with the learned potential PET-OMat"}, "values": {"r²SCAN_gap_without_the_coupling_eV": 4.96, "r²SCAN_gap_with_the_coupling_eV": 4.84, "valence_top_at": "zone-boundary point k = (0, 0, 1.5)", "conduction_bottom_at": "zone-boundary point k = (0.5, 0, 0.5)", "valence_spin_splitting_meV": 0, "valence_spin_splitting_coefficient_α_eV_Å": 0, "conduction_spin_splitting_meV": 0, "conduction_spin_splitting_coefficient_α_eV_Å": 0}, "ground_state": {"method": "r²SCAN", "program": "dft", "energy_above_hull_meV_per_atom": 114, "magnetic_order": "none"}, "notes_on_the_results": {"notes": ["Without the coupling, the conduction edge at the zone-boundary point k = (0.5, 0, 0.5) has three levels within 363 meV. With it, the second pair of levels there lies 371 meV higher than the first, and the third 566 meV higher. The closest fit to one threefold level has a split-off energy of 382 meV. That doesn't count as a value, since levels so far apart may be unrelated, and fit by chance.", "Without the coupling, the valence edge isn't a threefold level that lies clear of the other bands, so it gets no split-off energy."]}, "run_times": {"this_property": ["r²SCAN+SOC single point with band energies (8 atoms, 98 k-points, with a search for the band edges over many further k-points): 9 s on 16 vCPUs (AMD EPYC)."]}}